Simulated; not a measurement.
{"formula": "RbCu2VS4", "space_group": "Ama2", "property": "large polarons", "method": {"name": "r²SCAN, by Fröhlich's model and Feynman's solution of it, from the band masses, the Born charges and the vibrations at Γ", "program": "dft", "known_error": "In our tests on six simple semiconductors and halides, the electrons' coupling lay within 20% of the value that follows from measurements in five (listed by Devreese, arXiv:cond-mat/0004497) and was half of it in CuCl (whose measured phonon we took from memory), and holes, edges of d or f bands and compounds of Pb, Bi or Po weren't tested."}, "notes": ["Masses are in electron masses, at the polar phonons' energy from each band edge, and α is the Fröhlich coupling. The model leaves out short-range forces, which can trap a carrier whatever its α.", "Here k is in the reciprocal vectors of the cell that is given.", "The remaining notes are on the crystal's structure and ground state.", "r²SCAN puts Cu's and Ag's filled d levels too high, so such a compound's gap is typically 0.6 to 1.1 eV too narrow, and can close."], "caution": "Some of these results are doubtful; see the notes after them.", "values": {"electron_frohlich_coupling": null, "electron_polaron_binding_meV": null, "electron_polaron_mass_m_e": null, "hole_frohlich_coupling": null, "hole_polaron_binding_meV": null, "hole_polaron_mass_m_e": null, "mean_longitudinal_polar_phonon_meV": null}, "structure": {"cell": {"a": 7.404, "b": 18.397, "c": 5.391}, "sites": [["Rb", "4b", 0.25, 0.1826, 0], ["Cu", "4a", 0, 0, 0.2629], ["Cu", "4b", 0.25, 0.396, 0.2464], ["V", "4b", 0.25, 0.3934, 0.7468], ["S", "4b", 0.25, 0.2991, 0.5096], ["S", "4b", 0.25, 0.4927, 0.5137], ["S", "8c", 0.0095, 0.3942, 0.9814]], "relaxed_in": "r²SCAN", "starting_structure": "a measured one from the Crystallography Open Database"}, "ground_state": {"method": "r²SCAN", "program": "dft", "energy_above_hull_meV_per_atom": 0, "magnetic_order": "none"}, "notes_on_the_results": {"notes": ["A polar vibration is so soft that the coupling depends on small errors in the forces. The lowest polar one lies at 52 cm⁻¹, and its kinetic energy is 39% S, 33% Rb and 24% Cu. Adding (2.5 meV)² to the square of each vibration's energy changes the coupling by more than our limit of 8%.", "ε∞ is 5.40 and ε₀ is 8.23, and 1/ε∞ − 1/ε₀, as a mean over directions, is 0.0644. The longitudinal polar modes that screen most lie between 7 and 61 meV. One mean stands for them only roughly. Of all this, only ε∞ counts as a value.", "Electrons, at Γ: the conductivity mass is 4.5, and α uses ⟨√m⟩² = 5.7. Summed over the polar modes, α is 5.56, and with a mean phonon of 13 meV the length √(ħ/2mω) is 7.2 Å. The polaron is bound by 79.6 meV, and its mass is 150. With the band's anisotropy, the coupling is taken to add to the polaron's mass as α = 8.08 would in a round band. By direction and band, the masses run from about 2.4 to 41 or more, so one mass stands for them only roughly. The polaron's binding and mass are unsure, since so strongly coupled a carrier may well trap itself and hop, which a large polaron's model doesn't describe. None of these numbers for the electrons counts as a value, since they rest on that soft vibration.", "Holes, at the zone-boundary point k = (0, 0.5, 0.5): the conductivity mass is 1.1, and α uses ⟨√m⟩² = 1.4. Summed over the polar modes, α is 2.65, and with a mean phonon of 13 meV the length √(ħ/2mω) is 14.2 Å. The polaron is bound by 37.1 meV, and its mass is 2.0. Another valley at the zone-boundary point k = (0, 1, 0), 0.06 eV further from the gap, is left out. None of these numbers for the holes counts as a value, since they rest on that soft vibration, and since in some directions their band turns back short of the energy at which its mass is fitted, which can make the conductivity mass several times too light.", "With so narrow a calculated gap, ε∞ and a light band's mass can be far off, and the polarons' values with them."]}, "run_times": {"this_property": ["r²SCAN DFPT Γ-point phonons, permittivity and Born charges with their ground state (16 atoms, 72 k-points, further k-points of its own for the field's response): 4.0 min on 4 vCPUs (AMD EPYC 9R45).", "r²SCAN single point with band energies, 2 runs (16 atoms, 36 k-points): 14 s (bands at 105 k-points) and 38 s (bands at 56 k-points) on 16 vCPUs.", "r²SCAN single point with band energies, 3 runs (16 atoms, 36 k-points, bands at 4 k-points): 16 to 17 s each on 4 vCPUs (AMD EPYC), summing to 49 s.", "Together these used 33 vCPU-minutes."]}}